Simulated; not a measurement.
{"formula": "BiScS2", "space_group": "C2/c", "property": "relaxed structure and formation energy", "method": {"name": "r²SCAN+rVV10", "program": "our DFT code", "known_error": "On compounds with a large volume per atom in our tests, it missed measured formation enthalpies by 0.06 eV per atom and volumes by 1.7% on average. Its competing phases and elements may have used any of our builds. Put on one zero, their energies agreed within 0.13 meV per atom in nine of ten, but about one magnetic run in fifty ended in another state."}, "notes": ["A learned potential took the relaxation's first steps, and DFT finished it. No distortion of lower symmetry was looked for, except any that an order of spins or orbitals brings, so the crystal may be unstable against one.", "The values with spin–orbit coupling rest on a further run, with no atom moved. All the others leave it out. In our tests on six compounds, our DFT code and VASP differed by 0.01 eV per atom on average in the coupling's effect on the formation energy.", "The hull is built from a list of measured and predicted phases of these elements, in the same method. Most of those were relaxed by a learned potential and then loosely by DFT, which in a few left the potential's cell as it was.", "In our tests the cohesive energies of 22 transition metals missed by 0.4 eV per atom on average, and a compound carries its elements' errors in proportion.", "Without spin–orbit coupling, which lowers free atoms of Tl, Pb, Bi and Po, the cohesive energy is too high.", "The states at the Fermi level are averaged over about 0.1 eV.", "Our list of phases has no other structure of this formula, so none was compared."], "values": {"formation_energy_eV_per_atom": -1.436, "energy_above_hull_meV_per_atom": 42, "cohesive_energy_eV_per_atom": 4.66, "band_gap_eV": 0.0, "states_at_fermi_level_per_eV_per_atom": 0.13, "unenhanced_sommerfeld_coefficient_mJ_per_K2_per_mol_of_atoms": 0.29, "density_g_per_cm3": 5.41, "volume_Å3_per_atom": 24.4, "magnetic_order": "none", "formation_energy_with_spin_orbit_eV_per_atom": -1.424, "band_gap_with_spin_orbit_eV": 0.0, "states_at_fermi_level_with_spin_orbit_per_eV_per_atom": 0.15, "dimensions_of_bonding": 3, "is_polar": false, "nearest_neighbours_Å": {"Sc–S": 2.55, "Bi–S": 2.77}, "neighbours": {"Bi": "2 S at 2.77 Å (171° apart)", "Sc": "6 S (2 at 2.55 and 4 at 2.56 Å) and 6 Sc (2 at 3.66 and 4 at 3.67 Å) [ScS₆ octahedron]", "S": "3 Sc (1 at 2.55 and 2 at 2.56 Å) and 1 Bi at 2.77 Å"}, "shortest_distances_of_other_pairs_Å": {"Bi–Bi": 3.46}, "lowest_mixture_of_other_formulas": [{"formula": "Sc2S3", "space_group": "Fddd", "share_of_atoms": 0.625, "formation_energy_eV_per_atom": -2.215, "structure_is_from": "the Materials Project"}, {"formula": "Bi2S3", "space_group": "Pnma", "share_of_atoms": 0.208, "formation_energy_eV_per_atom": -0.454, "structure_is_from": "the Materials Project"}, {"formula": "Bi", "share_of_atoms": 0.167}], "energy_above_that_mixture_meV_per_atom": 42}, "structure": {"cell": {"a": 16.908, "b": 3.656, "c": 6.368, "beta": 97.27}, "sites": [["Bi", "4e", 0, 0.1845, 0.25], ["Sc", "4c", 0.25, 0.25, 0], ["S", "8f", 0.1648, 0.247, 0.304]], "relaxed_in": "r²SCAN+rVV10", "before_relaxation": {"source": "a calculated one from the Alexandria database", "space_group": "C2/c", "cell": {"a": 17.006, "b": 3.682, "c": 6.441, "beta": 97.25}, "sites": [["Bi", "4e", 0, 0.1794, 0.25], ["Sc", "4c", 0.25, 0.25, 0], ["S", "8f", 0.1652, 0.2465, 0.3041]]}}, "notes_on_the_results": {"notes": ["Through its 6 S, Sc shares edges with 6 Sc. That count leaves out Bi.", "The formation energy is relative to rhombohedral Bi, hcp Sc (ferromagnetic in r²SCAN+rVV10, unlike the real metal; the moments lower that metal by about 40 meV per Sc atom) and orthorhombic S₈.", "No lower state came from starting with parallel spins."]}, "run_times": {"relaxation_and_ground_state": ["The learned potential PET-MAD, first guess at the structure, which DFT may not use (8 atoms): 12 s on 4 vCPUs (Intel Xeon).", "Our DFT code, r²SCAN+rVV10 single point, 2 runs (8 atoms): 7 s (48 k-points, spin-polarised) and 7 s (200 k-points, light settings) on 4 vCPUs (AMD EPYC).", "Our DFT code, r²SCAN+rVV10 single point, 3 runs (8 atoms): from 6 s (200 k-points, spin-polarised, light settings) to 10 s (540 k-points) on 16 vCPUs (AMD EPYC), summing to 24 s.", "Our DFT code, r²SCAN+rVV10 relaxation (8 atoms, 200 k-points, 6 steps): 8 s on 16 vCPUs (AMD EPYC).", "Our DFT code, r²SCAN+rVV10 single point with band energies (8 atoms, 240 k-points, bands at 333 k-points): 10 s on 16 vCPUs (AMD EPYC).", "Our DFT code, r²SCAN+rVV10 single point with density of states (8 atoms, 135 k-points, 1,080-point k-mesh for the density of states): 6 s on 16 vCPUs (AMD EPYC).", "Our DFT code, r²SCAN+rVV10+SOC single point with density of states (8 atoms, 135 k-points, 1,080-point k-mesh for the density of states): 26 s on 16 vCPUs (AMD EPYC).", "Together these used 21 vCPU-minutes."]}}